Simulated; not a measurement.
{"formula": "ZnSiSb2", "space_group": "I-42d", "property": "doping limits", "method": {"name": "r²SCAN+rVV10 supercells of the charged native defects, at one k-point, corrected for their size, and set against HSE06's band edges", "program": "VASP 6.6.1, with our DFT code for the band edges and the permittivity, and pydefect 0.10.1 for the correction", "known_error": "Where two crystals' limits differed by 0.75 eV or more, the one with the lower value had reached the higher measured carrier density in 26 of 26 p-type pairs, mostly against three oxides, and 36 of 47 n-type ones, and in wide gaps the limits can be too hopeful by 0.7 eV or more."}, "notes": ["The limits are from vacancies of Zn, Si and Sb; interstitial Zn, Si and Sb; the antisites Sb on Zn, Sb on Si, Zn on Sb, Si on Zn, Zn on Si and Si on Sb. Net charges are in brackets, with any spin. With its electrons paired, each is taken at its usual charges, or, if it has none, at growing charges of both signs, up to one that is too great for it, and beyond 4 only as far as its ions' full charges lead. Unpaired electrons are tried where one of those states has a level for them. A listed state needn't be the defect's stable one anywhere in the gap, and at a high charge may include carriers that the host traps beside it. The supercell has 48 atoms, and its images lie 11.2 Å apart. There, at one mean-value k-point, away from Γ, VASP relaxed 60 defect structures with PBEsol, and then, with r²SCAN+rVV10, each defect's best at each charge that it held. A relaxation stops, often at its first step in the second functional, once it is predicted to gain under 4 meV more in the first or 8 meV in the second, and that gain is counted. One that runs out of steps may have up to 50 meV left. The size correction (after Kumagai and Oba) uses a static permittivity of 14.8 to 15.1 by axis.", "A limit is the Fermi level at which the first of these native defects costs nothing, and says nothing of whether a dopant dissolves or is shallow.", "The remaining notes are on the crystal's structure and ground state.", "Without spin–orbit coupling, a narrow gap in r²SCAN+rVV10 of a compound of Sb, Te, Hg or Tl can be too wide as well as too narrow.", "With spin–orbit coupling a gap in r²SCAN+rVV10 is usually too narrow, so it needn't be nearer the real one than the gap without."], "structure": {"cell": {"a": 6.038, "c": 11.898}, "sites": [["Zn", "4a", 0, 0, 0], ["Si", "4b", 0, 0, 0.5], ["Sb", "8d", 0.2541, 0.25, 0.125]], "relaxed_in": "r²SCAN+rVV10", "starting_structure": "a calculated one from the Alexandria database"}, "values": {"host_band_gap_eV": 1.18, "p_type_limit_above_valence_band_eV": -0.27, "n_type_limit_below_conduction_band_eV": 0.66, "growth_for_these_limits": "the best for each doping"}, "ground_state": {"method": "r²SCAN+rVV10", "program": "our DFT code", "energy_above_hull_meV_per_atom": 40, "magnetic_order": "none"}, "notes_on_the_results": {"notes": ["Aligned by the mean electrostatic potential, HSE06's valence-band top lies 0.19 eV below r²SCAN+rVV10's, and its conduction-band bottom 0.16 eV above r²SCAN+rVV10's, whose gap is 0.83 eV with the supercell's settings. These values leave out spin–orbit coupling, which narrows the ground state's gap by 0.19 eV. The chemical potentials are bounded by the crystal's competing phases, calculated in our DFT code with r²SCAN+rVV10 at 0 K. Any lower form of its own formula is ignored. These energies put the crystal 40 meV per atom above its competing phases of other formulas, so it is taken as level with them, which narrows the chemical potentials' range or fixes them.", "p-type limit: −0.27 eV, counted from the valence-band top into the gap, and so inside the band. Only with the Fermi level there would Sb on Si (+) cost nothing. By HSE06's edges that is too near the edge to tell whether p-type doping is hindered. This is with chemical potentials, counted from the elements at 0 K, of −0.05 eV for Zn, 0.00 eV for Si and −0.06 eV for Sb, in equilibrium with elemental Si, solid ZnSb₂ (structure by analogy) and solid ZnSb from the Materials Project. The limit depends on how stable solid ZnSb₂ really is, for which only a predicted structure was used.", "In that growth, with the Fermi level at the valence-band top, the formation energies, in the order in which the donors would pin it, are 0.27 eV for Sb on Si (+), 1.09 eV for Si on Zn (2+), 1.92 eV for Sb on Zn (3+), 1.74 eV for Sb on Zn (2+, spin 1/2), 1.83 eV for interstitial Zn (2+), 2.43 eV for interstitial Si (2+), 3.71 eV for interstitial Sb (3+), 1.65 eV for Si on Zn (+, spin 1/2), 3.33 eV for interstitial Sb (2+, spin 1/2), 1.67 eV for interstitial Zn (+, spin 1/2), 1.88 eV for Zn on Sb (+), 1.89 eV for Sb on Zn (+), 2.83 eV for interstitial Si (+, spin 1/2), 2.86 eV for the Sb vacancy (+) and 2.96 eV for interstitial Sb (+). Where a defect costs more at a greater charge, by these energies it never takes that charge with the Fermi level in the gap. Sb on Si (+) has 4 Sb at 2.82 Å, where Si had 4 Sb at 2.59 Å.", "n-type limit: 0.66 eV, counted from the conduction-band bottom into the gap. With the Fermi level there, Zn on Si (2−) costs nothing. This is with chemical potentials, counted from the elements at 0 K, of −0.17 eV for Zn, 0.00 eV for Si and 0.00 eV for Sb, in equilibrium with elemental Sb, elemental Si and solid ZnSb₂ (structure by analogy). The limit depends on how stable solid ZnSb₂ really is, for which only a predicted structure was used.", "In that growth, with the Fermi level at the conduction-band bottom, the formation energies, in the order in which the acceptors would pin it, are −1.32 eV for Zn on Si (2−), −0.42 eV for Zn on Si (−, spin 1/2), −0.31 eV for Si on Sb (−), −0.51 eV for the Zn vacancy (2−), −0.25 eV for the Si vacancy (3−, spin 1/2), −0.23 eV for the Si vacancy (4−), 0.70 eV for the Sb vacancy (4−, spin 1/2), 0.58 eV for the Sb vacancy (3−), 0.76 eV for Zn on Sb (2−, spin 1/2), 1.17 eV for Zn on Sb (3−), 1.04 eV for the Sb vacancy (2−, spin 1/2), 0.98 eV for Zn on Sb (−), 2.95 eV for interstitial Sb (3−), 3.05 eV for interstitial Sb (2−, spin 1/2), 1.75 eV for the Sb vacancy (−) and 2.54 eV for interstitial Sb (−). Where a defect costs more at a greater charge, by these energies it never takes that charge with the Fermi level in the gap. Zn on Si (2−) has 4 Sb at 2.57 Å, where Si had 4 Sb at 2.59 Å.", "The Sb vacancy (3+), the Sb vacancy (2+), interstitial Si (4+), interstitial Si (3+), Zn on Sb (3+) and Zn on Sb (2+) are left out, since each doesn't hold that charge here, and takes electrons from the valence band or from distant atoms. Whether a defect holds a charge was tested only in PBEsol or r²SCAN, so a state that is left out might be held with the Fermi level between r²SCAN's band edge and HSE06's. The p-type limit lies beyond r²SCAN's own band edge, so such a state could pin the Fermi level sooner. A hole or an electron in a wide orbital that is made of a band's own states is taken to move with that band's edge from r²SCAN to HSE06. The formation energies above include that change, which is 0.37 eV for the Sb vacancy (+), 0.37 eV for interstitial Sb (3+), 0.37 eV for interstitial Zn (2+), 0.19 eV for interstitial Zn (+, spin 1/2), 0.37 eV for Zn on Sb (+), 0.16 eV for interstitial Sb (2−, spin 1/2), 0.32 eV for Zn on Sb (3−) and 0.19 eV for Zn on Si (−, spin 1/2)."]}, "run_times": {"this_property": ["Our DFT code, r²SCAN single point, 2 runs (8 atoms): 7 s (75 k-points) and 12 s (200 k-points) on 4 vCPUs (AMD EPYC).", "Our DFT code, r²SCAN single point with band energies, 2 runs (8 atoms, 5×5×5 k-mesh): 12 s (bands at 24 k-points) and 17 s (bands at 70 k-points) on 4 vCPUs (AMD EPYC).", "Our DFT code, HSE06 single point with band energies (8 atoms, 75 k-points, bands at 5 k-points): 73 s on 16 vCPUs (Intel Xeon).", "Our DFT code, r²SCAN single point with band energies (8 atoms, 5×5×5 k-mesh, bands at 4 k-points): 13 s on 4 vCPUs (Intel Xeon).", "Our DFT code, r²SCAN DFPT Γ-point phonons, permittivity and Born charges with their ground state (8 atoms, 5×5×5 k-mesh, 9×9×9 k-mesh for the density and further k-points of its own for the field's response): 2.8 min on 16 vCPUs (Intel Xeon).", "pydefect, finite-size charge corrections, 92 runs: 2 to 3 s each on 4 vCPUs, summing to 3.8 min.", "Its runs, timed or not, include those on the perfect crystal, and any on an element, but not those behind its hull of competing phases."]}}